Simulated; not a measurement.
{"formula": "C18H48Ge5", "space_group": "R3", "property": "band gap", "method": {"name": "HSE06, without phonons or spin–orbit coupling, but for the values that name the coupling", "program": "dft", "known_error": "In our tests on crystals of molecules or rare-gas atoms, HSE06's gap was 2 to 4.6 eV narrower than our G₀W₀'s and 3.8 narrower than one measured band gap, though 0.3 above one edge of absorption."}, "notes": ["HSE06's band edges were sought on its k-mesh, at points where the ground state's bands lie at or near their edges, and where its own levels pointed to a narrower gap. So a place that symmetry doesn't fix is usually taken from those bands, and is only rough.", "Coordinates of k are in the reciprocal axes of the conventional cell."], "values": {"band_gap_eV": 5.61, "gap_type": "indirect", "valence_top_at": "near k = (0, 0, 0.87)", "conduction_bottom_at": "Γ", "least_direct_gap_eV": 5.72, "least_direct_gap_at": "Γ", "band_gap_with_spin_orbit_eV": 5.58}, "structure": {"cell": {"a": 14.4, "c": 10.779}, "sites": [["Ge", "3a", 0, 0, 0], ["Ge", "3a", 0, 0, 0.2257], ["Ge", "9b", 0.0607, 0.1761, 0.3145], ["C", "9b", 0.0223, 0.8811, 0.9441], ["C", "9b", 0.0302, 0.1635, 0.493], ["C", "9b", 0.0524, 0.7839, 0.2942], ["C", "9b", 0.0539, 0.8875, 0.8079], ["C", "9b", 0.0803, 0.4062, 0.9111], ["C", "9b", 0.1849, 0.7443, 0.6396], ["H", "9b", 0.0118, 0.2713, 0.1465], ["H", "9b", 0.005, 0.3606, 0.9617], ["H", "9b", 0.04, 0.1696, 0.7865], ["H", "9b", 0.0443, 0.7617, 0.1963], ["H", "9b", 0.0558, 0.1123, 0.5379], ["H", "9b", 0.0634, 0.819, 0.7832], ["H", "9b", 0.0734, 0.243, 0.535], ["H", "9b", 0.0886, 0.8882, 1.0014], ["H", "9b", 0.1041, 0.7583, 0.339], ["H", "9b", 0.1011, 0.6935, 1.0038], ["H", "9b", 0.1142, 0.1068, 0.7465], ["H", "9b", 0.1065, 0.733, 0.613], ["H", "9b", 0.1269, 0.3658, 0.9212], ["H", "9b", 0.1859, 0.0555, 0.5095], ["H", "9b", 0.1967, 0.7644, 0.7382], ["H", "9b", 0.1859, 0.4317, 0.5888]], "relaxed_in": "r²SCAN+rVV10", "starting_structure": "a measured one from the Crystallography Open Database"}, "ground_state": {"method": "r²SCAN+rVV10", "program": "dft", "energy_above_hull_meV_per_atom": 69, "band_gap_eV": 4.83, "magnetic_order": "none"}, "notes_on_the_results": {"notes": ["The gap with spin–orbit coupling is HSE06's, less the 0.03 eV that the coupling takes from the gap in r²SCAN on this structure."]}, "run_times": {"this_property": ["HSE06 single point with band energies (71 atoms, 2×2×2 k-mesh, bands at 1 k-point): 20 s on 16 vCPUs (AMD EPYC).", "r²SCAN single point, 2 runs (71 atoms): 12 s (3×3×3 k-mesh) and 13 s (4×4×4 k-mesh) on 16 vCPUs.", "r²SCAN single point with band energies, 2 runs (71 atoms, 3×3×3 k-mesh): 10 s (bands at 10 k-points) and 47 s (bands at 39 k-points) on 16 vCPUs.", "r²SCAN+SOC single point with band energies (71 atoms, 3×3×3 k-mesh, with a search for the band edges over many further k-points): 56 s on 16 vCPUs (AMD EPYC).", "Together these used 42 vCPU-minutes.", "Of these, the runs added for a study of the band edges with spin–orbit coupling (methods run: r²SCAN, r²SCAN+SOC) used 37 vCPU-minutes.", "A calculation may also rest on runs that weren't added for it."]}}